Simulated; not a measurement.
{"formula": "NaLiPd2F6", "space_group": "R3", "property": "relaxed structure and formation energy", "method": {"name": "r²SCAN", "program": "dft", "known_error": "On oxides and halides in our tests, it missed measured formation enthalpies by 0.07 eV per atom and volumes by 1% on average. Its competing phases and elements may have used any of our builds. Put on one zero, their energies agreed within 0.13 meV per atom in nine of ten, but about one magnetic run in fifty ended in another state."}, "notes": ["A learned potential took the relaxation's first steps, and DFT finished it. No distortion of lower symmetry was looked for, except any that an order of spins or orbitals brings, so the crystal may be unstable against one.", "The hull is built from a list of measured and predicted phases of these elements, in the same method. Most of those were relaxed by a learned potential and then loosely by DFT, which in a few left the potential's cell as it was.", "In our tests the cohesive energies of 22 transition metals missed by 0.4 eV per atom on average, and a compound carries its elements' errors in proportion.", "A label such as Pd1 counts that element's sites, in the structure's order.", "The formation energy is relative to bcc Na, bcc Li, fcc Pd (ferromagnetic in r²SCAN, unlike the real metal; the moments lower that metal by about 10 meV per Pd atom) and F₂ molecules.", "Our list of phases has no other structure of this formula, so none was compared.", "r²SCAN can choose the wrong magnetic order, or give one to a crystal that really has none."], "caution": "Some of these results are doubtful; see the notes after them.", "values": {"formation_energy_eV_per_atom": -2.057, "energy_above_hull_meV_per_atom": 31, "cohesive_energy_eV_per_atom": 3.67, "band_gap_eV": 2.03, "gap_is_direct": false, "least_direct_gap_eV": 2.12, "density_g_per_cm3": 4.67, "volume_Å3_per_atom": 12.69, "magnetic_order": "ferrimagnetic", "kind_of_order_is_decided_in_this_method": true, "net_moment_μB_per_formula_unit": 0.0, "dimensions_of_bonding": 3, "is_polar": true, "nearest_neighbours_Å": {"Li–F": 2.0, "Pd–F": 2.15, "Na–F": 2.19}, "neighbours": {"Na": "6 F (3 at 2.19 and 3 at 2.42 Å) [NaF₆ octahedron, uneven bonds, angles 77 to 104°]", "Li": "6 F (3 at 2.00 and 3 at 2.23 Å) [LiF₆ octahedron, uneven bonds, angles 77 to 104°]", "Pd1": "6 F (3 at 2.16 and 3 at 2.19 Å) [PdF₆ octahedron, angles 80 to 96°]", "Pd2": "6 F (3 at 2.15 and 3 at 2.18 Å) [PdF₆ octahedron, angles 83 to 97°]", "F1": "1 Li at 2.00 Å, 2 Pd at 2.18 and 2.19 Å and 1 Na at 2.42 Å", "F2": "2 Pd at 2.15 and 2.16 Å, 1 Na at 2.19 Å and 1 Li at 2.23 Å"}, "shortest_distances_of_other_pairs_Å": {"Na–Pd": 2.97, "Li–Pd": 3.0, "Pd–Pd": 3.97, "Na–Li": 3.99}, "lowest_mixture_of_other_formulas": [{"formula": "PdF2", "space_group": "Pa-3", "share_of_atoms": 0.45, "formation_energy_eV_per_atom": -1.412, "structure_is_from": "the Materials Project"}, {"formula": "Na2PdF4", "space_group": "P2_1/c", "share_of_atoms": 0.35, "formation_energy_eV_per_atom": -2.337, "structure_is_from": "the Materials Project"}, {"formula": "LiF", "space_group": "Fm-3m", "share_of_atoms": 0.2, "formation_energy_eV_per_atom": -3.171, "structure_is_from": "the Materials Project"}], "energy_above_that_mixture_meV_per_atom": 31}, "structure": {"cell": {"a": 5.434, "c": 14.89}, "sites": [["Na", "3a", 0, 0, 0], ["Li", "3a", 0, 0, 0.4985], ["Pd", "3a", 0, 0, 0.297], ["Pd", "3a", 0, 0, 0.8004], ["F", "9b", 0.0148, 0.3416, 0.5543], ["F", "9b", 0.0291, 0.6477, 0.0607]], "relaxed_in": "r²SCAN", "before_relaxation": {"source": "a calculated one from the Alexandria database", "space_group": "R3", "cell": {"a": 5.517, "c": 15.193}, "sites": [["Na", "3a", 0, 0, 0], ["Li", "3a", 0, 0, 0.4944], ["Pd", "3a", 0, 0, 0.2942], ["Pd", "3a", 0, 0, 0.7984], ["F", "9b", 0.0134, 0.3466, 0.5503], ["F", "9b", 0.0244, 0.6368, 0.0571]]}}, "notes_on_the_results": {"notes": ["Through its 6 F, Na shares a face with 1 Pd, edges with 3 Pd, and corners with 6 Li and 3 Pd. Through its 6 F, Li shares a face with 1 Pd, edges with 3 Pd, and corners with 6 Na and 3 Pd. Through its 6 F, Pd1 shares a face with 1 Li, edges with 3 Na, and corners with 3 Li and 6 Pd (Pd–F–Pd 131 to 139°). Through its 6 F, Pd2 shares a face with 1 Na, edges with 3 Li, and corners with 3 Na and 6 Pd (Pd–F–Pd 131 to 139°).", "The PdF₂ in the mixture lies 2 meV per atom below its usual form, which is in space group P4_2/mnm (COD 2310524).", "Its opposed Pd moments are equal, as in an antiferromagnet, and it counts as ferrimagnetic only because no symmetry relates their sites.", "The band gap is indirect, from the zone-boundary point k = (0.5, 0, 0.5) to the zone-boundary point k = (0, 0.5, 1). Both edges of the gap belong to the spin of the negative moments. The least direct gap within one spin lies at the zone-boundary point k = (0, 0.5, 1). Here k is in the reciprocal axes of the conventional cell.", "Without a U, the gap in r²SCAN of a compound with moments on an open d shell can be several times too narrow."]}, "run_times": {"relaxation_and_ground_state": ["The learned potential PET-MAD, first guess at the structure, which DFT may not use (10 atoms): 11 s on 4 vCPUs (Intel Xeon).", "r²SCAN single point, 6 runs: from 5 s (10 atoms, 4×4×4 k-mesh, light settings) to 18 s (20 atoms, 32 k-points, spin-polarised, light settings) on 4 vCPUs, summing to 62 s.", "r²SCAN single point, 6 runs (spin-polarised): from 6 s (20 atoms, 32 k-points, light settings) to 26 s (10 atoms, 7×7×7 k-mesh) on 16 vCPUs, summing to 64 s.", "r²SCAN relaxation, 2 runs (10 atoms, spin-polarised, 6 steps): 11 s (98 k-points) and 16 s (196 k-points) on 16 vCPUs (Intel Xeon).", "r²SCAN single point with band energies, 2 runs (10 atoms, 7×7×7 k-mesh, spin-polarised): 17 s (bands at 75 k-points) and 21 s (bands at 91 k-points) on 16 vCPUs (Intel Xeon).", "Together these used 39 vCPU-minutes."]}}